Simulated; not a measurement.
{"formula": "La2Rh2Ir3B4", "space_group": "Fmmm", "property": "Bader charges", "method": {"name": "r²SCAN, with Bader's analysis of the density", "program": "our DFT code", "known_error": "In our tests on over 100 crystals, our DFT code's and VASP's mean charges of an element differed by 0.01 e in the median, and by about 0.3 e at most, in perchlorates, where our DFT code's match a calculation with all the electrons."}, "notes": ["Sites are numbered by element in the order of the structure's list, and are given only where an element's atoms differ by 0.05 e or more.", "A Bader charge is not an oxidation state: in a salt it's usually smaller, and in an alloy it also counts how the atoms share the space.", "Our own script averages the atoms' charges, and gives any maximum of the density on a bond between two like atoms of a non-metal or metalloid to those atoms.", "Electrons between the atoms, as in an electride, count as an atom's unless the density has a maximum there.", "The values leave out spin–orbit coupling."], "structure": {"cell": {"a": 5.557, "b": 10.037, "c": 11.339}, "sites": [["La", "8i", 0, 0, 0.3569], ["Rh", "8f", 0.25, 0.25, 0.25], ["Ir", "4a", 0, 0, 0], ["Ir", "8e", 0.25, 0.25, 0], ["B", "16m", 0, 0.1627, 0.1287]], "relaxed_in": "r²SCAN", "starting_structure": "a calculated one from the Open Quantum Materials Database"}, "values": {"mean_charges_e": {"La": 1.59, "Rh": -0.5, "Ir": -0.62, "B": -0.08}, "charges_of_unlike_sites_e": {"Ir1": -0.77, "Ir2": -0.55}, "mean_basin_volumes_Å3": {"La": 19.3, "Rh": 16.1, "Ir": 18.0, "B": 8.3}}, "ground_state": {"method": "r²SCAN", "program": "our DFT code", "energy_above_hull_meV_per_atom": 37, "magnetic_order": "none"}, "notes_on_the_results": {"notes": ["The remaining notes are on the crystal's structure and ground state.", "The crystal lies 37 meV per atom above another structure of this formula, one from OQMD in space group Fmmm too but with its atoms arranged differently."]}, "run_times": {"this_property": ["Our DFT code, r²SCAN single point with Bader charges (11 atoms, 640 k-points): 26 s on 16 vCPUs (Intel Xeon)."]}}